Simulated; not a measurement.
{"formula": "TlAsS2", "space_group": "P2_1/c", "property": "the band gap in LAK, TASK, mTASK or HLE17, semilocal stand-ins for a hybrid", "method": {"name": "a meta-GGA made for gaps, starting from the crystal as relaxed in r²SCAN+rVV10", "program": "VASP 6.6.1", "settings": {"functional": "TASK"}, "run_in": "TASK", "in_general": "Each meta-GGA is self-consistent on the ground state's structure and magnetic order, without spin–orbit coupling. Against measured gaps, our mean signed errors for s–p semiconductors and for insulators over 4.5 eV were: TASK +0.1 and −0.5 eV, mTASK +0.4 and +0.5, LAK −0.2 and −2.4, HLE17 −0.3 and −1.7, and r²SCAN −0.6 and −2.5. All were low for oxides with empty d shells, and TASK averaged −0.7 in oxides and fluorides. VASP gives the levels, and our own scripts find the band edges. Any check in GPAW calls Libxc through a wrapper of our own for LAK and HLE17, and makes some of its PAW files afresh.", "caveats": ["With Tl, Pb or Bi, TASK's gaps lay 0.9 eV over the measured ones on average in our 15 tests, partly for want of spin–orbit coupling."]}, "notes": ["With Tl, Pb or Bi, TASK's gaps lay 0.9 eV over the measured ones on average in our 15 tests, partly for want of spin–orbit coupling."], "values": {"band_gap_in_TASK_in_eV": 2.37, "excess_of_the_least_direct_gap_over_the_band_gap_in_TASK_in_eV": 0.17}, "structure": {"cell": {"a": 6.097, "b": 11.36, "c": 12.3, "beta": 104.65}, "sites": [["Tl", "4e", 0.165, 0.1864, 0.0539], ["Tl", "4e", 0.2677, 0.5572, 0.8992], ["As", "4e", 0.2244, 0.6648, 0.1941], ["As", "4e", 0.4635, 0.0886, 0.8632], ["S", "4e", 0.1874, 0.5577, 0.6497], ["S", "4e", 0.2679, 0.0388, 0.681], ["S", "4e", 0.2788, 0.6851, 0.3754], ["S", "4e", 0.421, 0.2109, 0.3319]], "relaxed_in": "r²SCAN+rVV10", "starting_structure": "a measured one from the Crystallography Open Database"}, "notes_on_the_results": {"notes": ["Band gap in TASK, by VASP, on the structure that r²SCAN+rVV10 gave: 2.37 eV, indirect, from a point near k = (0.43, 0, −0.49) to Γ. The least direct gap is 2.54 eV, at the zone-boundary point k = (0.5, 0, 0). Here k is in the reciprocal axes of the conventional cell.", "Band gap in r²SCAN+rVV10 itself, by our DFT code in the ground state: 1.74 eV, indirect, from a point near k = (0.42, 0.04, −0.42) to Γ."]}, "run_times": {"this_calculation": ["VASP, TASK ground state and band-edge search (32 atoms, 12 k-points): 49 min on 16 vCPUs (Intel Xeon)."]}}